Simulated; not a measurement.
{"formula": "PuMnRuSi2", "space_group": "I-4m2", "property": "relaxed structure and formation energy", "method": {"name": "r²SCAN", "program": "dft", "known_error": "On compounds of Pa to Cm in our tests, with or without rVV10, it missed over 50 measured formation enthalpies by 0.07 to 0.08 eV per atom and 147 volumes by 2.2% on average."}, "notes": ["A learned potential took the relaxation's first steps, and DFT finished it. No distortion of lower symmetry was looked for, except any that an order of spins or orbitals brings, so the crystal may be unstable against one.", "The values with spin–orbit coupling rest on a further run, with no atom moved and the spins started along c. All the others leave it out. With Pa to Cm we haven't tested the coupling's effect on the formation energy against measurement, and it can differ much between functionals and between programs.", "The hull is built from a list of measured and predicted phases of these elements, in the same method. Most of those were relaxed by a learned potential and then loosely by DFT, which in a few left the potential's cell as it was.", "In our tests the cohesive energies of 22 transition metals missed by 0.4 eV per atom on average, and a compound carries its elements' errors in proportion.", "In our tests the cohesive energies of Th to Cm missed by up to 1 eV per atom.", "The density takes Pu's mass number as 244.", "The states at the Fermi level are averaged over about 0.1 eV.", "Our list of phases has no other structure of this formula, so none was compared.", "A partly filled 5f shell has several states in r²SCAN, and a calculation can end in one that is up to 0.1 eV per atom above the lowest, with another gap and another ranking of the magnetic orders. In our tests, r²SCAN's volumes for metals with moments on plutonium ran from 6% too small to 10% too large.", "The moments on plutonium are the spins alone, without the orbital moment, which opposes the spin and is usually as large or larger. The real moments on plutonium, and their order, may be quite different, and in many such metals they vanish. With five 5f electrons plutonium's real moment is about 1 μB at most, and with six it is zero, so a larger spin here doesn't mean a larger real moment.", "Plutonium has no stable isotope, so this crystal is radioactive.", "DFT can miss strong correlation in the 5f bands of plutonium, so the real states at the Fermi level may be quite different.", "r²SCAN can give a metal moments that are too large, or that the real one lacks, and can choose the wrong order."], "caution": "Some of these results are doubtful; see the notes after them.", "values": {"formation_energy_eV_per_atom": -0.703, "energy_above_hull_meV_per_atom": 0, "cohesive_energy_eV_per_atom": 5.12, "band_gap_eV": 0.0, "states_at_fermi_level_per_eV_per_atom": 0.64, "unenhanced_sommerfeld_coefficient_mJ_per_K2_per_mol_of_atoms": 1.5, "density_g_per_cm3": 9.13, "volume_Å3_per_atom": 16.6, "magnetic_order": "antiferromagnetic", "kind_of_order_is_decided_in_this_method": true, "net_moment_μB_per_formula_unit": 0.0, "formation_energy_with_spin_orbit_eV_per_atom": -0.702, "band_gap_with_spin_orbit_eV": 0.0, "states_at_fermi_level_with_spin_orbit_per_eV_per_atom": 1.06, "dimensions_of_bonding": 3, "is_polar": false, "nearest_neighbours_Å": {"Mn–Si": 2.42, "Ru–Si": 2.42, "Pu–Si": 3.07}, "neighbours": {"Pu": "8 Si at 3.07 Å, 4 Mn at 3.30 Å and 4 Ru at 3.30 Å", "Mn": "4 Si at 2.42 Å, 4 Ru at 2.81 Å and 4 Pu at 3.30 Å", "Ru": "4 Si at 2.42 Å, 4 Mn at 2.81 Å and 4 Pu at 3.30 Å", "Si": "2 Mn at 2.42 Å, 2 Ru at 2.42 Å, 1 Si at 2.49 Å and 4 Pu at 3.07 Å"}, "shortest_distances_of_other_pairs_Å": {"Pu–Pu": 3.97, "Mn–Mn": 3.97, "Ru–Ru": 3.97}, "lowest_mixture_of_other_formulas": [{"formula": "PuMn2Si2", "space_group": "I4/mmm", "share_of_atoms": 0.5, "formation_energy_eV_per_atom": -0.558, "structure_is_from": "the Materials Project"}, {"formula": "PuRu2Si2", "space_group": "I4/mmm", "share_of_atoms": 0.5, "formation_energy_eV_per_atom": -0.832, "structure_is_from": "the Materials Project"}], "energy_above_that_mixture_meV_per_atom": -8}, "structure": {"cell": {"a": 3.97, "c": 10.531}, "sites": [["Pu", "2a", 0, 0, 0], ["Mn", "2c", 0, 0.5, 0.25], ["Ru", "2d", 0, 0.5, 0.75], ["Si", "4e", 0, 0, 0.3817]], "relaxed_in": "r²SCAN", "before_relaxation": {"source": "a calculated one from the Alexandria database", "space_group": "I-4m2", "cell": {"a": 3.972, "c": 10.365}, "sites": [["Pu", "2a", 0, 0, 0], ["Mn", "2c", 0, 0.5, 0.25], ["Ru", "2d", 0, 0.5, 0.75], ["Si", "4e", 0, 0, 0.3816]]}}, "notes_on_the_results": {"notes": ["The formation energy is relative to distorted δ-Pu (not its usual form, antiferromagnetic in r²SCAN, unlike the real metal), antiferromagnetic δ-Mn (lower in r²SCAN than its usual form), hcp Ru and diamond Si.", "In its magnetic order, a distortion strains the crystal by up to 2.5% and shifts atoms by up to 0.05 Å, which is averaged out in the structure that is given.", "Spin–orbit coupling's change in the states at the Fermi level is so large that it may come from a sharp peak in the density of states, and is then unreliable."]}, "run_times": {"relaxation_and_ground_state": ["The learned potential PET-OMat, first guess at the structure, which DFT may not use (5 atoms): 13 s on 4 vCPUs (Intel Xeon).", "r²SCAN single point, 10 runs (spin-polarised): from 33 s (5 atoms, 128 k-points) to 5.0 min (10 atoms, 196 k-points, light settings) on 4 vCPUs (Intel Xeon), summing to 19 min.", "r²SCAN single point, 7 runs (spin-polarised): from 27 s (10 atoms, 200 k-points, light settings) to 6.3 min (20 atoms, 300 k-points) on 16 vCPUs (Intel Xeon), summing to 10 min.", "r²SCAN relaxation (5 atoms, 512 k-points, spin-polarised, 6 steps): 2.8 min on 4 vCPUs (Intel Xeon).", "r²SCAN relaxation, 4 runs (spin-polarised): from 2.0 min (10 atoms, 256 k-points, 7 steps) to 10 min (20 atoms, 128 k-points, 6 steps) on 16 vCPUs (Intel Xeon), summing to 22 min.", "r²SCAN single point with band energies (10 atoms, 600 k-points, bands at 255 k-points, spin-polarised): 1.8 min on 16 vCPUs (Intel Xeon).", "r²SCAN single point with density of states (10 atoms, 120 k-points, 960-point k-mesh for the density of states, spin-polarised): 25 s on 16 vCPUs (Intel Xeon).", "r²SCAN+SOC single point with density of states (10 atoms, 120 k-points, 960-point k-mesh for the density of states): 11 min on 16 vCPUs (Intel Xeon).", "Together these used 14 vCPU-hours."]}}